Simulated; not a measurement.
{"formula": "Ni5SiBi", "space_group": "P4/mmm", "property": "electric field gradients and quadrupole couplings", "method": {"name": "r²SCAN", "program": "our DFT code", "known_error": "In our tests on 74 crystals, 83 quadrupole couplings of various elements lay typically 10% from the measured ones, and within 25% four times in five, though small ones can be far off."}, "notes": ["The gradients are for atoms at rest. Vzz is the tensor's principal value of largest size. A coupling is the size of eQVzz/h, for the isotope's tabulated quadrupole moment Q (Stone, IAEA, INDC(NDS)-0833, 2021, and for Bi arXiv:2503.19488). A site's number counts its element's sites in the structure's order. The gradients are calculated with harder PAW data than usual, which can change the gradients at elements other than Bi by about a tenth.", "Spin–orbit coupling is left out, which can move the gradients at and beside Bi. In our tests it moved some heavy elements' by next to nothing, and Bi's in Bi₂Se₃ by over half."], "caution": "Some of these results are doubtful; see the notes after them.", "values": {"sites": {"Ni1": {"Vzz_1e21_V_per_m2": -2.82, "asymmetry": 0.0, "isotope": "61Ni", "quadrupole_coupling_size_MHz": 11.0, "highest_NQR_line_MHz": 5.52}, "Ni2": {"Vzz_1e21_V_per_m2": 1.79, "asymmetry": 0.06, "isotope": "61Ni", "quadrupole_coupling_size_MHz": 7.02, "highest_NQR_line_MHz": 3.51}, "Si": {"Vzz_1e21_V_per_m2": 0.98, "asymmetry": 0.0}, "Bi": {"Vzz_1e21_V_per_m2": 4.23, "asymmetry": 0.0, "Vzz_axis": "along c", "isotope": "209Bi", "quadrupole_coupling_size_MHz": 43.2, "highest_NQR_line_MHz": 7.2}}}, "structure": {"cell": {"a": 3.76, "c": 6.399}, "sites": [["Ni", "1a", 0, 0, 0], ["Ni", "4i", 0, 0.5, 0.2993], ["Si", "1b", 0, 0, 0.5], ["Bi", "1c", 0.5, 0.5, 0]], "relaxed_in": "r²SCAN", "starting_structure": "a guess, made by putting other elements into a structure that a learned potential had relaxed, and scaling its cell"}, "ground_state": {"method": "r²SCAN", "program": "our DFT code", "energy_above_hull_meV_per_atom": 178, "magnetic_order": "none"}, "notes_on_the_results": {"notes": ["By Löwdin's projections, Bi's p orbital along the axis of Vzz holds 1.22 electrons, and the two across it 1.21 each on average. These counts move charge from anions to cations, so they compare only between sites with like neighbours, and to about 0.03 electron. In our tests an imbalance of under 0.2 electron followed the gradient poorly.", "The gradient at Ni1 and Ni2 is less sure than the known error says. In our repeats of gradients over 0.3 × 10²¹ V/m² that passed our other checks, our DFT code's and VASP's sizes differed by over a quarter at 17 of 48 sites of Ni and 12 of 44 of Ir, against 4% of all others.", "At Ni1, Ni2 and Si, a coarser mesh of k-points may change the gradient by up to a quarter, or by 0.04 × 10²¹ V/m² where it is small."]}, "run_times": {"this_property": ["Our DFT code, r²SCAN single point with electric field gradients (7 atoms, 4,356 k-points, 800 eV cutoff): 33 s on 16 vCPUs (AMD EPYC).", "Our DFT code, r²SCAN single point with electric field gradients (7 atoms, 2,016 k-points, 800 eV cutoff): 53 s on 4 vCPUs (AMD EPYC).", "Our DFT code, r²SCAN single point (7 atoms, 968 k-points): 25 s on 4 vCPUs (AMD EPYC).", "Together these used 14 vCPU-minutes."]}}